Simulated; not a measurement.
{"formula": "MnInAlS4", "space_group": "Imma", "property": "magnetic ordering temperature, exchange couplings and magnons", "method": {"name": "r²SCAN fit to collinear orders' energies, with a classical Monte Carlo", "program": "The DFT code and UppASD 6.0.2", "known_error": "On insulators in our tests, it came within a quarter of the measured ordering temperature for 8 of 17, and was mostly too high."}, "notes": ["These values belong to the calculated collinear order, which may well not be the real one, and another order would have others.", "The couplings are from the energies of collinear orders, with the relaxed crystal held. 14 runs were made, in cells of up to 28 atoms. The k-meshes have 32 to 72 points.", "The Curie–Weiss temperature is much rougher than an ordering temperature, and can have the wrong sign where couplings compete.", "With the same couplings, quantum spins S would have mean-field and Curie–Weiss temperatures (S + 1)/S times as large as these classical ones.", "For Cr, Mn, Fe and Ni, r²SCAN's couplings are about 1.2 to 2.2 times too strong (judging by Alaei et al., arXiv:2504.15764). Classical spins order too low, which partly hides that in the temperature.", "The remaining notes are on the crystal's structure and ground state.", "r²SCAN can choose the wrong magnetic order, or give one to a crystal that really has none."], "caution": "Some of these results are doubtful; see the notes after them.", "structure": {"cell": {"a": 7.319, "b": 7.459, "c": 10.426}, "sites": [["Mn", "4c", 0.25, 0.25, 0.25], ["In", "4a", 0, 0, 0], ["Al", "4e", 0, 0.25, 0.6336], ["S", "8h", 0, 0.0079, 0.2498], ["S", "8i", 0.2487, 0.25, 0.4962]], "relaxed_in": "r²SCAN", "starting_structure": "a calculated one from the Alexandria database"}, "values": {"neel_temperature_K": null}, "ground_state": {"method": "r²SCAN", "program": "dft", "energy_above_hull_meV_per_atom": 51, "magnetic_order": "antiferromagnetic"}, "notes_on_the_results": {"notes": ["The fit is too poor for any of the figures below to be given as a value. Such a misfit comes from couplings of more than two spins, from orbitals that are filled differently in different orders, or from longer couplings than could be fitted.", "They are fitted to E = −Σ J e·e over pairs of unit vectors, so a positive J favours parallel spins. There are 6 couplings, out to 7.5 Å, which take in those of longer bonds. Of the couplings, 3 are too small to tell from none, and taken as none. The fit misses the energies by 2.3 meV per spin, where those energies span 18 meV per spin. The spins are Mn 5.0 μB, by the orders' net moments.", "The chief couplings in meV, each with the first atom's number of such neighbours and how their spins lie: Mn–Mn −1.99 (2 at 3.66 Å, opposed), −3.09 (4 at 7.38 Å, opposed), −2.90 (2 at 7.46 Å, parallel).", "All of one atom's couplings add up to: Mn +10.5 meV. In such a sum each counts as positive where it favours this order. In the model, parallel spins lie 16 meV per spin above this order, with the structure held.", "Cooled in UppASD, the model ends in a spiral or canted state, 1.3 meV per spin below this order. That gain is 19.2% of the cooled state's energy. In that state the Mn–Mn pairs at 7.38 Å that are opposed in this order have a mean cosine of −0.50, and the Mn–Mn pairs at 7.46 Å that are parallel in this order have a mean cosine of −0.50. The gain is under twice what the fit misses its own energies by, so it doesn't show which state is really lower.", "In a classical Monte Carlo (UppASD) the cooled state orders at 30 K, against 51 K in mean field. That state isn't the collinear order that was calculated. The Curie–Weiss temperature is −86 K for these classical spins.", "The remaining notes are on the crystal's structure and ground state.", "Without a U, the gap in r²SCAN of a compound with moments on an open d shell can be several times too narrow."]}, "run_times": {"this_property": ["r²SCAN single point, 13 runs (spin-polarised): from 9 s (14 atoms, 72 k-points) to 20 s (28 atoms, 32 k-points) on 16 vCPUs (AMD EPYC), summing to 3.2 min.", "r²SCAN single point (14 atoms, 72 k-points, spin-polarised): 13 s on 4 vCPUs (AMD EPYC).", "UppASD, classical Heisenberg Monte Carlo temperature scan with the model's ground state (4 spins and 16 couplings per cell, supercells of some thousands of spins): 28 s on 16 vCPUs (AMD EPYC).", "Together these used 59 vCPU-minutes."]}}